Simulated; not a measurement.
{"formula": "MnFe3P2", "space_group": "Pm", "property": "electric field gradients and quadrupole couplings", "method": {"name": "r²SCAN", "program": "dft", "known_error": "In our tests on 74 crystals, none a known magnet or with a U, 83 quadrupole couplings lay typically 10% from the measured ones, but small ones can be far off, and in four salts with nearly degenerate d orbitals Fe's Mössbauer splittings were mostly 1.6 to 3 times too large."}, "notes": ["The gradients are for atoms at rest. Vzz is the tensor's principal value of largest size. A coupling is the size of eQVzz/h, for the isotope's tabulated quadrupole moment Q (Stone, IAEA, INDC(NDS)-0833, 2021). A site's number counts its element's sites in the structure's order.", "The gradients are those of the magnetic state, whose order, uneven filling of the orbitals or slight distortion can give a site a gradient or an asymmetry that the structure's symmetry forbids. Where it makes a site's atoms differ, the largest is given. An NQR line leaves out the hyperfine field of that order, which would split it.", "The remaining notes are on the crystal's structure and ground state.", "r²SCAN puts the magnetic metals Cr, Fe and Co too low in energy beside many of their compounds, so one that has been made can seem unstable, most of all where that element is among its competing phases.", "r²SCAN can give a metal moments that are too large, or that the real one lacks, and can choose the wrong order."], "caution": "Some of these results are doubtful; see the notes after them.", "structure": {"cell": {"a": 5.935, "b": 3.306, "c": 10.411, "beta": 90.15}, "sites": [["Mn", "1a", 0, 0, 0], ["Mn", "1a", 0.0954, 0, 0.7068], ["Mn", "1a", 0.5026, 0, 0.5013], ["Fe", "1a", 0.0972, 0, 0.2879], ["Fe", "1a", 0.5931, 0, 0.2094], ["Fe", "1a", 0.5994, 0, 0.791], ["Fe", "1b", 0.157, 0.5, 0.4971], ["Fe", "1b", 0.274, 0.5, 0.1279], ["Fe", "1b", 0.274, 0.5, 0.8707], ["Fe", "1b", 0.6563, 0.5, 0.9999], ["Fe", "1b", 0.7734, 0.5, 0.3695], ["Fe", "1b", 0.7728, 0.5, 0.6265], ["P", "1a", 0.4166, 0, 0.9978], ["P", "1a", 0.9181, 0, 0.497], ["P", "1b", 0.3931, 0.5, 0.337], ["P", "1b", 0.392, 0.5, 0.663], ["P", "1b", 0.8917, 0.5, 0.1622], ["P", "1b", 0.8927, 0.5, 0.8363]], "relaxed_in": "r²SCAN", "starting_structure": "a calculated one from the Materials Project"}, "values": {"sites": {"Mn1": {"Vzz_1e21_V_per_m2": 2.0, "asymmetry": 0.61, "Vzz_axis": "along c", "isotope": "55Mn", "quadrupole_coupling_size_MHz": 16.0, "highest_NQR_line_MHz": 4.51}, "Mn2": {"Vzz_1e21_V_per_m2": -2.2, "asymmetry": 0.71, "Vzz_axis": "towards a neighbouring P", "isotope": "55Mn", "quadrupole_coupling_size_MHz": 17.6, "highest_NQR_line_MHz": 4.87}, "Mn3": {"Vzz_1e21_V_per_m2": 2.22, "asymmetry": 0.69, "Vzz_axis": "along c", "isotope": "55Mn", "quadrupole_coupling_size_MHz": 17.7, "highest_NQR_line_MHz": 4.93}, "Fe1": {"Vzz_1e21_V_per_m2": -2.3, "asymmetry": 0.4}, "Fe2": {"Vzz_1e21_V_per_m2": -2.26, "asymmetry": 0.18}, "Fe3": {"Vzz_1e21_V_per_m2": -2.51, "asymmetry": 0.54}, "Fe4": {"Vzz_1e21_V_per_m2": 1.8, "asymmetry": 0.87}, "Fe5": {"Vzz_1e21_V_per_m2": -2.3, "asymmetry": 0.91}, "Fe6": {"Vzz_1e21_V_per_m2": 2.15, "asymmetry": 0.57}, "Fe7": {"Vzz_1e21_V_per_m2": 1.85, "asymmetry": 0.49}, "Fe8": {"Vzz_1e21_V_per_m2": 2.57, "asymmetry": 0.9}, "Fe9": {"Vzz_1e21_V_per_m2": -3.08, "asymmetry": 0.47}, "P1": {"Vzz_1e21_V_per_m2": -3.22, "asymmetry": 0.73}, "P2": {"Vzz_1e21_V_per_m2": -3.0, "asymmetry": 0.7}, "P3": {"Vzz_1e21_V_per_m2": -2.45, "asymmetry": 0.94}, "P4": {"Vzz_1e21_V_per_m2": 1.88, "asymmetry": 0.31}, "P5": {"Vzz_1e21_V_per_m2": -2.3, "asymmetry": 0.97}, "P6": {"Vzz_1e21_V_per_m2": -2.04, "asymmetry": 0.74}}}, "ground_state": {"method": "r²SCAN", "program": "dft", "energy_above_hull_meV_per_atom": 27, "magnetic_order": "ferromagnetic", "kind_of_order_is_decided_in_this_method": false}, "notes_on_the_results": {"notes": ["By Löwdin's projections, Mn1's d orbitals hold 5.80 electrons, and dxy + dx²−y² − (dxz + dyz)/2 − dz² is +0.04, with z along the axis of Vzz; Mn2's d orbitals hold 5.83 electrons, and dxy + dx²−y² − (dxz + dyz)/2 − dz² is −0.05, with z along the axis of Vzz; Mn3's d orbitals hold 5.79 electrons, and dxy + dx²−y² − (dxz + dyz)/2 − dz² is +0.04, with z along the axis of Vzz. These counts move charge from anions to cations, so they compare only between sites with like neighbours, and to about 0.03 electron. A positive imbalance makes Vzz more positive, but uneven p orbitals, which aren't counted, often outweigh it.", "At Fe1, Fe2, Fe3, Fe4, Fe5, Fe6, Fe7, Fe8, Fe9, P1, P2, P3, P4, P5 and P6, a coarser mesh of k-points may change the gradient by up to a quarter, or by 0.04 × 10²¹ V/m² where it is small.", "Where the asymmetry is near 1, Vzz's sign and axis say little.", "The remaining notes are on the crystal's structure and ground state.", "The magnetic order is undecided, since the lowest states are too close to rank with confidence."]}, "run_times": {"this_property": ["r²SCAN single point with electric field gradients, 2 runs (18 atoms, spin-polarised): 6.6 min (448 k-points) and 9.6 min (896 k-points) on 16 vCPUs (Intel Xeon).", "r²SCAN single point (18 atoms, 448 k-points, spin-polarised): 5.1 min on 16 vCPUs (Intel Xeon).", "Together these used 5.7 vCPU-hours."]}}